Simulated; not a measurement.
{"formula": "MgTi3N", "space_group": "Cmcm", "property": "electric field gradients and quadrupole couplings", "method": {"name": "r²SCAN", "program": "dft", "known_error": "In our tests on 74 crystals, 83 quadrupole couplings of various elements lay typically 10% from the measured ones, and within 25% four times in five, though small ones can be far off."}, "notes": ["The gradients are for atoms at rest. Vzz is the tensor's principal value of largest size. A coupling is the size of eQVzz/h, for the isotope's tabulated quadrupole moment Q (Stone, IAEA, INDC(NDS)-0833, 2021). A site's number counts its element's sites in the structure's order."], "caution": "Some of these results are doubtful; see the notes after them.", "values": {"sites": {"Mg": {"Vzz_1e21_V_per_m2": 1.62, "asymmetry": 0.7, "isotope": "25Mg", "quadrupole_coupling_size_MHz": 7.8, "highest_NQR_line_MHz": 2.17}, "Ti1": {"Vzz_1e21_V_per_m2": 5.86, "asymmetry": 0.07, "isotope": "49Ti", "quadrupole_coupling_size_MHz": 35.0, "highest_NQR_line_MHz": 7.49}, "Ti2": {"Vzz_1e21_V_per_m2": 5.55, "asymmetry": 0.33, "isotope": "49Ti", "quadrupole_coupling_size_MHz": 33.1, "highest_NQR_line_MHz": 7.02}, "N": {"Vzz_1e21_V_per_m2": 0.85, "asymmetry": 0.28, "Vzz_axis": "along c (towards a neighbouring Ti)", "isotope": "14N", "quadrupole_coupling_size_MHz": 0.419, "highest_NQR_line_MHz": 0.343}}}, "structure": {"cell": {"a": 3.044, "b": 11.653, "c": 8.499}, "sites": [["Mg", "4c", 0, 0.2552, 0.25], ["Ti", "4c", 0, 0.9787, 0.25], ["Ti", "8f", 0, 0.3856, 0.5273], ["N", "4a", 0, 0, 0]], "relaxed_in": "r²SCAN", "starting_structure": "a calculated one from the Alexandria database"}, "ground_state": {"method": "r²SCAN", "program": "dft", "energy_above_hull_meV_per_atom": 108, "magnetic_order": "none"}, "notes_on_the_results": {"notes": ["By Löwdin's projections, N's p orbital along the axis of Vzz holds 1.42 electrons, and the two across it 1.43 each on average. These counts move charge from anions to cations, so they compare only between sites with like neighbours, and to about 0.03 electron. In our tests an imbalance of under 0.2 electron followed the gradient poorly.", "At Mg, Ti1 and Ti2, a coarser mesh of k-points may change the gradient by up to a quarter, or by 0.04 × 10²¹ V/m² where it is small."]}, "run_times": {"this_property": ["r²SCAN single point with electric field gradients, 2 runs (10 atoms): 13 s (1,500 k-points) and 18 s (2,880 k-points) on 16 vCPUs (AMD EPYC).", "r²SCAN single point (10 atoms, 648 k-points): 48 s on 4 vCPUs (Intel Xeon).", "Together these used 11 vCPU-minutes."]}}